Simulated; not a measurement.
{"formula": "YSb4Te7", "space_group": "P-3m1", "property": "optical response and colour of a metal", "method": {"name": "r²SCAN+rVV10", "program": "dft", "known_error": "In our tests on 21 metals, its reflectance near 633 nm missed the measured one by 4 percentage points in the median, but by 19 to 28 in copper, TiN and AuAl₂, and in an earlier test by 38 in VN."}, "notes": ["The spectrum is that of independent particles, without local fields or spin–orbit coupling. The free electrons' damping isn't calculated, but taken as 0.1 eV. The transitions between bands are smeared by 0.1 eV, and their lifetimes, which would smooth peaks and dips, are left out.", "A reflectance is a flat surface's at normal incidence, and the colour is that of its mirror reflection in daylight. They and ε are means over polarisations. The film is free-standing and has that mean ε, and the sunlight is AM1.5G. The sphere is far smaller than the wavelength, and a value for a range is a mean over photon energy. The dip is the lowest clear local minimum from 390 to 750 nm, and its place is only rough.", "Local fields would change ε most for light polarised perpendicular to its layers.", "The lowest plasmon is taken as the first energy at which ε₁ rises through zero with an ε₂ under 2, or under 5 if that zero is sharp. The strongest peak of energy loss can lie far higher. Over 8 eV ε₁ often grazes zero, so the plasmon can be many eV wide, and another zero could have counted. Its energy hasn't been tested against measurement."], "values": {"unscreened_plasma_energy_of_free_electrons_eV": 2.24, "least_unscreened_plasma_energy_over_polarisations_eV": 1.35, "polarisation_of_plasmon_and_onset": "across c", "lowest_plasmon_eV": 16.24, "interband_onset_eV": null, "reflectance_percent": {"450 nm": 60, "550 nm": 61, "633 nm": 59, "650 nm": 58}, "permittivity_at_633_nm": {"ε1": 15, "ε2": 34}, "dip_in_reflectance": {"wavelength_nm": 480, "reflectance_percent": 57}, "interband_ε2": {"0.5 eV": 24, "0.75 eV": 7.9, "1 eV": 8.1, "1.25 eV": 14, "1.5 eV": 25, "2 eV": 35, "3 eV": 21, "5 eV": 4.6}, "colour_CIELAB": {"L*": 82, "a*": -1, "b*": 0, "C*": 1}, "sunlight_absorbed_by_an_opaque_piece_percent": 45, "daylight_through_a_10_nm_film_percent": 12, "width_of_hyperbolic_range_eV": 0.0, "absorption_of_a_small_sphere_in_water_um2_per_um3": {"400 to 700 nm": 9.2, "700 to 1350 nm": 2.3}, "mean_interband_ε2_from_800_to_2500_nm": 13}, "structure": {"cell": {"a": 4.345, "c": 24.103}, "sites": [["Y", "1a", 0, 0, 0], ["Sb", "2d", "1/3", "2/3", 0.1689], ["Sb", "2d", "1/3", "2/3", 0.4203], ["Te", "1b", 0, 0, 0.5], ["Te", "2c", 0, 0, 0.2332], ["Te", "2d", "1/3", "2/3", 0.649], ["Te", "2d", "1/3", "2/3", 0.9255]], "relaxed_in": "r²SCAN+rVV10", "starting_structure": "a calculated one from the Open Quantum Materials Database"}, "ground_state": {"method": "r²SCAN+rVV10", "program": "dft", "energy_above_hull_meV_per_atom": 74, "magnetic_order": "none"}, "notes_on_the_results": {"notes": ["The free electrons' plasma energy is 2.24 eV (2.6 across c and 1.3 along c). The plasmon is given for light polarised across c, where the crystal conducts best. That polarisation's ε₁ first rises through zero at 0.74 eV, but with an ε₂ of 11 that is too damped to count as a plasmon. The lowest zero that is sharp, or has little loss, is the plasmon at 16.24 eV.", "Up to 8 eV, the mean ε₂ of the transitions between bands has local peaks of 36 at 2.1 eV and 4.4 at 7.3 eV. For light polarised across c, the ε₂ of the transitions between bands is already over 1 at 0.3 eV, the lowest energy that is looked at, so no onset is given. A clear window, in which it stays under 1 just above the plasmon, is looked for only where the plasmon lies under 5 eV.", "At 633 nm, depending on the polarisation, it reflects 58% across c and 60% along c, a contrast of 3 points by the unrounded values.", "Between 0.5 and 5 eV, a small sphere of it in water absorbs with its most prominent peak at 0.73 eV, where its cross-section for each volume is 5.1 μm² per μm³ and ε is −1.4 + 12i for the polarisation that absorbs most. By 5 eV that cross-section has risen further, to 117. The sphere's plasmon needs ε₁ near −3.5 and a small ε₂.", "From 2.54 eV to 2.76 eV, ε₁ is negative for one polarisation and positive for another, and that is the widest of several such stretches. But to count as hyperbolic it has to be larger in size than ε₂ in both, and no such range is 0.05 eV wide. Within that stretch it comes nearest at 2.68 eV, where ε is −3.2 + 23i across c and 3.9 + 28i along c."]}, "run_times": {"this_property": ["r²SCAN+rVV10 single point with independent-particle optics (12 atoms, 200 k-points, 207 bands, k·p interpolation between the k-points): 44 s on 16 vCPUs (AMD EPYC)."]}}